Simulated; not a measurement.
{"formula": "CrSeI", "space_group": "Cmcm", "property": "magnetocrystalline anisotropy and orbital moments", "method": {"name": "r²SCAN with spin–orbit coupling, in the projected form, by second variation", "program": "dft", "known_error": "On insulators with first-row d³ or high-spin d⁵ ions in our tests, it missed the measured anisotropy by up to 0.35 meV per magnetic atom. On eight of those in the DFT code, second variation missed by up to 0.13 meV, which was half of that crystal's measured value, and gave the wrong sign for one with a tiny anisotropy. r²SCAN has no unique form for spins that can tilt. On 60 random magnets with small cells, in the DFT code but with older PAW data and coarser k-meshes, the spin–orbit part in its multicollinear form, which we trust less, differed from the projected form's by a median of 21%, and had the other sign for 6. In the projected form, second variation came within 10% of self-consistent runs for 56 of the 58 of those that had both."}, "notes": ["These values belong to the calculated collinear order, which may well not be the real one, and another order would have others.", "The anisotropy field is 2K/M, the magnetic hardness is √(K/μ₀M²), and the bound on the energy product is for a coercivity as large as that field.", "The anisotropy is for 0 K, and includes the dipolar energy. We haven't tested the orbital moments against measurements.", "The remaining notes are on the crystal's structure and ground state.", "The ground state's two gaps alone don't show whether spin–orbit coupling has inverted the bands.", "Without a U, the gap in r²SCAN+rVV10 of a compound with moments on an open d shell can be several times too narrow.", "With spin–orbit coupling a gap in r²SCAN+rVV10 is usually too narrow, unless the bands are inverted, so it needn't be nearer the real one than the gap without.", "r²SCAN+rVV10 can choose the wrong magnetic order, or give one to a crystal that really has none."], "caution": "The crystal's structure or ground state is in some doubt; see the notes after the results.", "values": {"anisotropy_constant_MJ_per_m3": 0.26, "anisotropy_energy_meV_per_magnetic_atom": 0.14, "easy_axis": "a", "hard_axis": "c", "direction_is_clear_of_the_known_error": false, "anisotropy_field_T": 1.6, "magnetic_hardness_parameter": 1.43, "bound_on_the_energy_product_kJ_per_m3": 31, "spin_magnetisation_T": 0.4, "orbital_moments_μB": {"spins along a": {"Cr": 0.011, "Se": 0.007, "I": 0.013}, "spins along b": {"Cr": 0.015, "Se": 0.006, "I": 0.011}}}, "structure": {"cell": {"a": 3.763, "b": 18.777, "c": 4.991}, "sites": [["Cr", "4c", 0, 0.1934, 0.25], ["Se", "4c", 0, 0.7833, 0.25], ["I", "4c", 0, 0.5891, 0.25]], "relaxed_in": "r²SCAN+rVV10", "starting_structure": "a calculated one from the Alexandria database"}, "ground_state": {"method": "r²SCAN+rVV10", "program": "dft", "energy_above_hull_meV_per_atom": 21, "magnetic_order": "ferromagnetic", "kind_of_order_is_decided_in_this_method": false}, "notes_on_the_results": {"notes": ["Spin–orbit coupling is added to the collinear state by second variation. In r²SCAN the spin moments within atomic spheres are Cr 2.92, Se −0.15, I −0.03 μB. Without spin–orbit coupling, and on a rough k-mesh, the gap is about 0.5 eV.", "The easiest direction comes out as a. Spins along b cost 0.141 meV per magnetic atom more, and along c, the hardest, 0.329. The barrier between the first two is K = 0.256 MJ/m³, to within about 0.008 from the k-points and their smearing. In our tests on insulators semilocal functionals have missed by as much as this K, so which direction is easiest is in some doubt.", "In meV per magnetic atom, the energy along b less that along a is made of +0.109 from spin–orbit coupling in second variation and +0.032 from the dipolar fields between the atoms (without a sample's shape). Half the change in each element's spin–orbit energy is Cr +0.025, Se +0.018, I +0.062. That splits what two elements cause together equally between them, and would add up to the first part if second order were exact.", "Orbital moments are means over a site's atoms, projected on orthogonalised (Löwdin) atomic orbitals, in second variation, and positive where parallel to the atom's spin.", "The dipolar part is summed over the spin density of the run without spin–orbit coupling. It leaves out each atom's field on itself, taking an atom to be all the points that lie nearest to it.", "In its projected form, r²SCAN sees the spin density only along the direction that is being tested, so a tilt of the spins away from that direction has no exchange field.", "The finest k-mesh has 800 points, with a smearing of 0.05 eV. The directions are compared by their free energies at that smearing. The PAW data and the cutoff, of 528 eV, are the defaults of the DFT code.", "The remaining notes are on the crystal's structure and ground state.", "Another structure of this formula, one from Alexandria in space group Pmmn, lies 16 meV per atom below the crystal.", "The magnetic order is undecided, since the lowest states are too close to rank with confidence.", "The gap depends on the order: in r²SCAN+rVV10 and on the same k-points, another state, with opposed spins and no net moment, has a gap that is 0.07 eV wider."]}, "run_times": {"this_property": ["r²SCAN single point (6 atoms, 100 k-points, spin-polarised): 16 s on 4 vCPUs (Intel Xeon).", "NumPy and SciPy, dipolar sum over the spin density: 4 s on 4 vCPUs (Intel Xeon).", "r²SCAN single point with force-theorem magnetic anisotropy, continued from the converged state, 2 runs (6 atoms, 100 k-points, spin-polarised): 37 s and 93 s (800-point k-mesh for the non-self-consistent bands) on 4 vCPUs (Intel Xeon).", "Together these used 10 vCPU-minutes."]}}